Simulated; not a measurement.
{"formula": "La3Mg7Ge4", "space_group": "C2/m", "property": "optical response and colour of a metal", "method": {"name": "r²SCAN", "program": "dft", "known_error": "In our tests on 21 metals, its reflectance near 633 nm missed the measured one by 4 percentage points in the median, but by 19 to 28 in copper, TiN and AuAl₂, and in an earlier test by 38 in VN."}, "notes": ["The spectrum is that of independent particles, without local fields or spin–orbit coupling. The free electrons' damping isn't calculated, but taken as 0.1 eV. The transitions between bands are smeared by 0.1 eV, and their lifetimes, which would smooth peaks and dips, are left out.", "A reflectance is a flat surface's at normal incidence, and the colour is that of its mirror reflection in daylight. They and ε are means over polarisations. The film is free-standing and has that mean ε, and the sunlight is AM1.5G. The sphere is far smaller than the wavelength, and a value for a range is a mean over photon energy. The dip is the lowest clear local minimum from 390 to 750 nm, and its place is only rough.", "r²SCAN misplaces the f levels of La, so the transitions from or to them are unreliable.", "The lowest plasmon is taken as the first energy at which ε₁ rises through zero with an ε₂ under 2, or under 5 if that zero is sharp. The strongest peak of energy loss can lie far higher. Over 8 eV ε₁ often grazes zero, so the plasmon can be many eV wide, and another zero could have counted. Its energy hasn't been tested against measurement."], "values": {"unscreened_plasma_energy_of_free_electrons_eV": 1.91, "least_unscreened_plasma_energy_over_polarisations_eV": 1.72, "polarisation_of_plasmon_and_onset": "in the direction in which the crystal conducts best", "lowest_plasmon_eV": 13.12, "interband_onset_eV": null, "reflectance_percent": {"450 nm": 53, "550 nm": 53, "633 nm": 54, "650 nm": 54}, "permittivity_at_633_nm": {"ε1": 3.0, "ε2": 23}, "dip_in_reflectance": {"wavelength_nm": 480, "reflectance_percent": 51}, "interband_ε2": {"0.5 eV": 46, "0.75 eV": 28, "1 eV": 33, "1.25 eV": 26, "1.5 eV": 25, "2 eV": 22, "3 eV": 16, "5 eV": 6.8}, "colour_CIELAB": {"L*": 78, "a*": 1, "b*": 0, "C*": 1}, "sunlight_absorbed_by_an_opaque_piece_percent": 46, "daylight_through_a_10_nm_film_percent": 22, "width_of_hyperbolic_range_eV": 0.0, "absorption_of_a_small_sphere_in_water_um2_per_um3": {"400 to 700 nm": 13, "700 to 1350 nm": 4.6}, "mean_interband_ε2_from_800_to_2500_nm": 29}, "structure": {"cell": {"a": 16.925, "b": 4.434, "c": 10.544, "beta": 124.54}, "sites": [["La", "2a", 0, 0, 0], ["La", "4i", 0.3086, 0, 0.2998], ["Mg", "2c", 0, 0, 0.5], ["Mg", "4i", 0.1622, 0, 0.4308], ["Mg", "4i", 0.3185, 0, 0.9797], ["Mg", "4i", 0.4905, 0, 0.7007], ["Ge", "4i", 0.119, 0, 0.8412], ["Ge", "4i", 0.3439, 0, 0.7381]], "relaxed_in": "r²SCAN", "starting_structure": "a calculated one from the Alexandria database"}, "ground_state": {"method": "r²SCAN", "program": "dft", "energy_above_hull_meV_per_atom": 26, "magnetic_order": "none"}, "notes_on_the_results": {"notes": ["The free electrons' plasma energy is 1.91 eV (2.2 along b, 1.8 at 10° from c and 1.7 at 24° from a). The plasmon is given for light polarised in the direction in which the crystal conducts best. That polarisation's ε₁ first rises through zero at 0.28 eV, but with an ε₂ of 63 that is too damped to count as a plasmon. The lowest zero that is sharp, or has little loss, is the plasmon at 13.12 eV.", "For light polarised in the direction in which the crystal conducts best, the ε₂ of the transitions between bands is already over 1 at 0.3 eV, the lowest energy that is looked at, so no onset is given. A clear window, in which it stays under 1 just above the plasmon, is looked for only where the plasmon lies under 5 eV.", "At 633 nm, by axis, ε is −0.85 + 23i at 15° from c, 2.7 + 22i along b and 7.1 + 24i at 19° from a.", "The absorption of a small sphere of it in water has no strong, clear peak between 0.5 and 5 eV, but rises to 83 μm² per μm³ by 5 eV. The sphere's plasmon needs ε₁ near −3.5 and a small ε₂.", "From 1.82 eV to 2.96 eV, ε₁ is negative for one polarisation and positive for another, and that is the widest of several such stretches. But to count as hyperbolic it has to be larger in size than ε₂ in both, and no such range is 0.05 eV wide. Within that stretch it comes nearest at 2.74 eV, where ε is −2.8 + 20i at 6° from a and 2.3 + 17i along b."]}, "run_times": {"this_property": ["r²SCAN single point with independent-particle optics (14 atoms, 200 k-points, 100-point k-mesh for the optics, 208 bands, k·p interpolation between the k-points): 84 s on 16 vCPUs (AMD EPYC)."]}}